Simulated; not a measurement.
{"formula": "Sr2CuO2I2", "space_group": "I4/mmm", "property": "magnetic ground state among collinear orders", "method": {"name": "r²SCAN+U+rVV10 (U = 3 eV on Cu)", "program": "dft", "known_error": "It can choose the wrong order, or give one to a crystal that really has none, and on three antiferromagnets of divalent Cu in our tests, r²SCAN with a U made the strongest coupling 1.3 to 1.9 times the measured one. Its competing phases and elements may have used one too. Put on one zero, their energies agreed within 0.13 meV per atom in nine of ten, but about one magnetic run in fifty ended in another state."}, "notes": ["The moments are spins alone, and a site's is that within a sphere whose radius is about 0.4 of its atom's shortest bond.", "The values with spin–orbit coupling rest on a further run, with no atom moved and the spins started along c. All the others leave it out.", "In our tests on ten oxides and oxychlorides of divalent Cu, the gap in r²SCAN with a U missed measured ones by 0.4 eV on average, and was from 1.0 too narrow to 0.4 too wide.", "With spin–orbit coupling a gap in r²SCAN+U+rVV10 is usually too narrow, so it needn't be nearer the real one than the gap without."], "caution": "Some of these results are doubtful; see the notes after them.", "structure": {"cell": {"a": 4.03, "c": 19.755}, "sites": [["Sr", "4e", 0, 0, 0.417], ["Cu", "2a", 0, 0, 0], ["O", "4c", 0, 0.5, 0], ["I", "4e", 0, 0, 0.1702]], "relaxed_in": "r²SCAN+U+rVV10 (U = 3 eV on Cu)", "starting_structure": "a calculated one from the Materials Project"}, "values": {"magnetic_order": "antiferromagnetic", "kind_of_order_is_decided_in_this_method": true, "net_moment_μB_per_formula_unit": 0.0, "site_moments_μB": {"Cu": [0.58, -0.58]}, "with_spin_orbit": {"sizes_of_spin_moments_μB": {"Cu": 0.58}}, "without_it_on_the_same_k_points": {"sizes_of_spin_moments_μB": {"Cu": 0.58}}, "list_of_orders": [{"order": "the ground state's order (spins opposed in all of the Cu–Cu pairs at 4.04 Å and half at 10.26 Å)", "energy_meV_per_magnetic_atom": -156}, {"order": "spins opposed in half of the Cu–Cu pairs at 4.04 Å and half at 10.26 Å", "energy_meV_per_magnetic_atom": -74}, {"order": "spins opposed in none of the Cu–Cu pairs at 4.04 Å and all at 10.26 Å", "energy_meV_per_magnetic_atom": 0.0}, {"order": "parallel spins", "energy_meV_per_magnetic_atom": 0}]}, "ground_state": {"method": "r²SCAN+U+rVV10", "program": "dft", "energy_above_hull_meV_per_atom": 0}, "notes_on_the_results": {"notes": ["By their coarse meshes of k-points, the list's energies can be several meV off.", "Spins are opposed in all of the Cu–Cu pairs at 4.03 Å and in none at 5.70 Å. The spins form alternating (110) layers, 2.8 Å apart. The pairs that O bridges at over 140° are Cu–O–Cu at 4.03 Å (180°), all opposed.", "This is the lowest state found from five collinear starts. The list's distances and energies, per Cu, are from rougher runs with fewer k-points, on the structure relaxed from parallel spins. With the two compared states relaxed and with the full k-points, this state lies 157 meV per Cu below parallel spins. The list leaves out the state without moments, which lies at +51. In the list, the states at 0.0 and 0 are metals.", "The electrons with a U may settle in several states, and this is the lowest that a search found in this cell."]}}